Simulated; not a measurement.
{"series": "the reactions of one O vacancy (at O90, a vacancy of O) in a stack of amorphous Al₂O₃ on amorphous InGaZn₄O₇, by the reagent", "what_changes": "the reagent", "about": "These values are gathered from the members' own records, and the series may have further members that aren't given here. A pair of members is compared in the methods that have both. The methods disagree on it if two put it in opposite orders, each by more than any stated margin, and it's otherwise too close to tell if one is within that margin. Signs are counted likewise. A percentage is null where the mean size is within the margin. Agreement between methods doesn't show that they're right.", "quantities": [{"quantity": "the barrier from the start, in eV", "methods_and_checks": [{"for": ["H that leaves", "a proton that strips its H"], "about": "Plane-wave PAW DFT, with waves that fade out about a cutoff of 510 eV and end at 561, the one k-point (¼, ¼, ¼) and 0.01 eV of Gaussian smearing. A learned potential proposed each route, and r²SCAN and HSE06 each relaxed its ends and its elastic band, unless a member's note says otherwise. The other hybrids are single points on HSE06's path, and the other functionals on r²SCAN's. Each member has its own lowest route, so the partner atoms can differ, as well as what the series changes. A route has a start and an end. Each is this route's own local minimum, with the reactants or the products side by side, and their lowest form can lie well under it. Against 10 measured activation energies of H₂'s reaction with dangling bonds and of the H's loss, with zero-point terms, HSE06 was 0.35 eV off on average (16% of their size). That missed our marks, but beat predicting no change between like cases. The others' mean misses were: HISS 0.36 eV (17%), r²SCAN 0.39 eV (18%). At the Si and Ge of a channel, its barriers counted from H₂ in the gas were on average 0.33 eV too low (21%), and its energies to free an H atom 0.48 eV too high (18%). Some of the measured barriers count from H₂ dissolved in the oxide, which could move that first error by 0.1 eV (6%) either way. Those are all in Si, SiGe, SiC or SiO₂, and no other material's, passivant's or step's energy was checked."}, {"for": ["H₂"], "about": "Plane-wave PAW DFT, with waves that fade out about a cutoff of 510 eV and end at 561, the one k-point (¼, ¼, ¼) and 0.01 eV of Gaussian smearing. A learned potential proposed each route, and r²SCAN and HSE06 each relaxed its ends and its elastic band, unless a member's note says otherwise. The other hybrids are single points on HSE06's path, and the other functionals on r²SCAN's. Each member has its own lowest route, so the partner atoms can differ, as well as what the series changes. A route has a start and an end. Each is this route's own local minimum, with the reactants or the products side by side, and their lowest form can lie well under it. A site alone was relaxed once from the clean stack's structure, with no search for lower forms. Against 10 measured activation energies of H₂'s reaction with dangling bonds and of the H's loss, with zero-point terms, HSE06 was 0.35 eV off on average (16% of their size). That missed our marks, but beat predicting no change between like cases. The others' mean misses were: HISS 0.36 eV (17%), r²SCAN 0.39 eV (18%). At the Si and Ge of a channel, its barriers counted from H₂ in the gas were on average 0.33 eV too low (21%), and its energies to free an H atom 0.48 eV too high (18%). Some of the measured barriers count from H₂ dissolved in the oxide, which could move that first error by 0.1 eV (6%) either way. Those are all in Si, SiGe, SiC or SiO₂, and no other material's, passivant's or step's energy was checked."}], "members": [{"member": "H that leaves", "note": "The step is H in the O vacancy → the vacancy + H on a nearby anion, in a cell of charge +1. In r²SCAN another route's end, with the products placed otherwise, lies 0.55 eV under this one's, so the barrier from there is that much higher. The two paths differ in whether Zn54–O138 changes, so some of the functionals' spread may come from that.", "HSE06": 0.97, "HISS": 1.1, "r²SCAN": 0.96}, {"member": "H₂", "note": "The step is the O vacancy + H₂ → 2 H on its cations. The two paths differ in whether In14–O81 and Zn60–O80 change, so some of the functionals' spread may come from that.", "HSE06": 1.03, "HISS": 1.11, "r²SCAN": 0.93, "r²SCAN+rVV10": 0.93, "RPBE": 0.9}, {"member": "a proton that strips its H", "note": "The step is H in the O vacancy + H on a nearby anion → the vacancy + H₂, in a cell of charge +2. In HSE06 the end lies under 0.03 eV below the top, and so is hardly a minimum. In r²SCAN the program warned that the band's barrier is doubtful. In r²SCAN no point of the path is higher than its end, which stands for the top. In r²SCAN another route's end, with the products placed otherwise, lies 0.25 eV under this one's, so the barrier from there is that much higher.", "HSE06": 1.22, "HISS": 1.31, "r²SCAN": 1.11}], "agreement": {"margin": 0.05, "all methods": {"on_each_member's_sign": {"agree": 3, "disagree": 0}, "on_each_pair's_order": {"agree": 2, "disagree": 0, "too_close_to_tell": 1}}, "HISS against HSE06": {"on_each_member's_sign": {"agree": 3, "disagree": 0}, "on_each_pair's_order": {"agree": 2, "disagree": 0, "too_close_to_tell": 1}, "mean_difference": 0.1, "mean_absolute_difference_as_percent_of_the_mean_size": 9.3, "mean_absolute_difference_in_changes_between_members_as_percent_of_their_mean_size": 20.0}, "r²SCAN against HSE06": {"on_each_member's_sign": {"agree": 3, "disagree": 0}, "on_each_pair's_order": {"agree": 2, "disagree": 0, "too_close_to_tell": 1}, "mean_difference": -0.0733, "mean_absolute_difference_as_percent_of_the_mean_size": 6.8, "mean_absolute_difference_in_changes_between_members_as_percent_of_their_mean_size": 40.0}}}, {"quantity": "the reverse barrier, in eV", "methods_and_checks": [{"for": ["H that leaves", "a proton that strips its H"], "about": "Plane-wave PAW DFT, with waves that fade out about a cutoff of 510 eV and end at 561, the one k-point (¼, ¼, ¼) and 0.01 eV of Gaussian smearing. A learned potential proposed each route, and r²SCAN and HSE06 each relaxed its ends and its elastic band, unless a member's note says otherwise. The other hybrids are single points on HSE06's path, and the other functionals on r²SCAN's. Each member has its own lowest route, so the partner atoms can differ, as well as what the series changes. A route has a start and an end. Each is this route's own local minimum, with the reactants or the products side by side, and their lowest form can lie well under it. Against 10 measured activation energies of H₂'s reaction with dangling bonds and of the H's loss, with zero-point terms, HSE06 was 0.35 eV off on average (16% of their size). That missed our marks, but beat predicting no change between like cases. The others' mean misses were: HISS 0.36 eV (17%), r²SCAN 0.39 eV (18%). At the Si and Ge of a channel, its barriers counted from H₂ in the gas were on average 0.33 eV too low (21%), and its energies to free an H atom 0.48 eV too high (18%). Some of the measured barriers count from H₂ dissolved in the oxide, which could move that first error by 0.1 eV (6%) either way. Those are all in Si, SiGe, SiC or SiO₂, and no other material's, passivant's or step's energy was checked."}, {"for": ["H₂"], "about": "Plane-wave PAW DFT, with waves that fade out about a cutoff of 510 eV and end at 561, the one k-point (¼, ¼, ¼) and 0.01 eV of Gaussian smearing. A learned potential proposed each route, and r²SCAN and HSE06 each relaxed its ends and its elastic band, unless a member's note says otherwise. The other hybrids are single points on HSE06's path, and the other functionals on r²SCAN's. Each member has its own lowest route, so the partner atoms can differ, as well as what the series changes. A route has a start and an end. Each is this route's own local minimum, with the reactants or the products side by side, and their lowest form can lie well under it. A site alone was relaxed once from the clean stack's structure, with no search for lower forms. Against 10 measured activation energies of H₂'s reaction with dangling bonds and of the H's loss, with zero-point terms, HSE06 was 0.35 eV off on average (16% of their size). That missed our marks, but beat predicting no change between like cases. The others' mean misses were: HISS 0.36 eV (17%), r²SCAN 0.39 eV (18%). At the Si and Ge of a channel, its barriers counted from H₂ in the gas were on average 0.33 eV too low (21%), and its energies to free an H atom 0.48 eV too high (18%). Some of the measured barriers count from H₂ dissolved in the oxide, which could move that first error by 0.1 eV (6%) either way. Those are all in Si, SiGe, SiC or SiO₂, and no other material's, passivant's or step's energy was checked."}], "members": [{"member": "H that leaves", "note": "The step is H in the O vacancy → the vacancy + H on a nearby anion, in a cell of charge +1. In r²SCAN another route's end, with the products placed otherwise, lies 0.55 eV under this one's, so the barrier from there is that much higher. The two paths differ in whether Zn54–O138 changes, so some of the functionals' spread may come from that.", "HSE06": 1.18, "HISS": 1.25, "r²SCAN": 1.03}, {"member": "H₂", "note": "The step is the O vacancy + H₂ → 2 H on its cations. The two paths differ in whether In14–O81 and Zn60–O80 change, so some of the functionals' spread may come from that.", "HSE06": 1.25, "HISS": 1.39, "r²SCAN": 1.21, "r²SCAN+rVV10": 1.2, "RPBE": 1.05}, {"member": "a proton that strips its H", "note": "The step is H in the O vacancy + H on a nearby anion → the vacancy + H₂, in a cell of charge +2. In HSE06 the end lies under 0.03 eV below the top, and so is hardly a minimum. In r²SCAN the program warned that the band's barrier is doubtful. In r²SCAN no point of the path is higher than its end, which stands for the top. In r²SCAN another route's end, with the products placed otherwise, lies 0.25 eV under this one's, so the barrier from there is that much higher.", "HSE06": 0.01, "HISS": 0.02, "r²SCAN": 0.0}], "agreement": {"margin": 0.05, "all methods": {"on_each_member's_sign": {"agree": 2, "disagree": 0, "too_close_to_tell": 1}, "on_each_pair's_order": {"agree": 3, "disagree": 0}}, "HISS against HSE06": {"on_each_member's_sign": {"agree": 2, "disagree": 0, "too_close_to_tell": 1}, "on_each_pair's_order": {"agree": 3, "disagree": 0}, "mean_difference": 0.0733, "mean_absolute_difference_as_percent_of_the_mean_size": 9.0, "mean_absolute_difference_in_changes_between_members_as_percent_of_their_mean_size": 10.5}, "r²SCAN against HSE06": {"on_each_member's_sign": {"agree": 2, "disagree": 0, "too_close_to_tell": 1}, "on_each_pair's_order": {"agree": 3, "disagree": 0}, "mean_difference": -0.0667, "mean_absolute_difference_as_percent_of_the_mean_size": 8.2, "mean_absolute_difference_in_changes_between_members_as_percent_of_their_mean_size": 11.3}}}, {"quantity": "the reaction energy, in eV", "methods_and_checks": [{"for": ["H that leaves", "a proton that strips its H"], "about": "Plane-wave PAW DFT, with waves that fade out about a cutoff of 510 eV and end at 561, the one k-point (¼, ¼, ¼) and 0.01 eV of Gaussian smearing. A learned potential proposed each route, and r²SCAN and HSE06 each relaxed its ends and its elastic band, unless a member's note says otherwise. The other hybrids are single points on HSE06's path, and the other functionals on r²SCAN's. Each member has its own lowest route, so the partner atoms can differ, as well as what the series changes. A route has a start and an end. Each is this route's own local minimum, with the reactants or the products side by side, and their lowest form can lie well under it. Against 10 measured activation energies of H₂'s reaction with dangling bonds and of the H's loss, with zero-point terms, HSE06 was 0.35 eV off on average (16% of their size). That missed our marks, but beat predicting no change between like cases. The others' mean misses were: HISS 0.36 eV (17%), r²SCAN 0.39 eV (18%). At the Si and Ge of a channel, its barriers counted from H₂ in the gas were on average 0.33 eV too low (21%), and its energies to free an H atom 0.48 eV too high (18%). Some of the measured barriers count from H₂ dissolved in the oxide, which could move that first error by 0.1 eV (6%) either way. Those are all in Si, SiGe, SiC or SiO₂, and no other material's, passivant's or step's energy was checked."}, {"for": ["H₂"], "about": "Plane-wave PAW DFT, with waves that fade out about a cutoff of 510 eV and end at 561, the one k-point (¼, ¼, ¼) and 0.01 eV of Gaussian smearing. A learned potential proposed each route, and r²SCAN and HSE06 each relaxed its ends and its elastic band, unless a member's note says otherwise. The other hybrids are single points on HSE06's path, and the other functionals on r²SCAN's. Each member has its own lowest route, so the partner atoms can differ, as well as what the series changes. A route has a start and an end. Each is this route's own local minimum, with the reactants or the products side by side, and their lowest form can lie well under it. A site alone was relaxed once from the clean stack's structure, with no search for lower forms. Against 10 measured activation energies of H₂'s reaction with dangling bonds and of the H's loss, with zero-point terms, HSE06 was 0.35 eV off on average (16% of their size). That missed our marks, but beat predicting no change between like cases. The others' mean misses were: HISS 0.36 eV (17%), r²SCAN 0.39 eV (18%). At the Si and Ge of a channel, its barriers counted from H₂ in the gas were on average 0.33 eV too low (21%), and its energies to free an H atom 0.48 eV too high (18%). Some of the measured barriers count from H₂ dissolved in the oxide, which could move that first error by 0.1 eV (6%) either way. Those are all in Si, SiGe, SiC or SiO₂, and no other material's, passivant's or step's energy was checked."}], "members": [{"member": "H that leaves", "note": "The step is H in the O vacancy → the vacancy + H on a nearby anion, in a cell of charge +1. In r²SCAN another route's end, with the products placed otherwise, lies 0.55 eV under this one's, so the barrier from there is that much higher. The two paths differ in whether Zn54–O138 changes, so some of the functionals' spread may come from that.", "HSE06": -0.2, "HISS": -0.15, "r²SCAN": -0.07}, {"member": "H₂", "note": "The step is the O vacancy + H₂ → 2 H on its cations. The two paths differ in whether In14–O81 and Zn60–O80 change, so some of the functionals' spread may come from that.", "HSE06": -0.22, "HISS": -0.28, "r²SCAN": -0.28, "r²SCAN+rVV10": -0.27, "RPBE": -0.15}, {"member": "a proton that strips its H", "note": "The step is H in the O vacancy + H on a nearby anion → the vacancy + H₂, in a cell of charge +2. In HSE06 the end lies under 0.03 eV below the top, and so is hardly a minimum. In r²SCAN the program warned that the band's barrier is doubtful. In r²SCAN no point of the path is higher than its end, which stands for the top. In r²SCAN another route's end, with the products placed otherwise, lies 0.25 eV under this one's, so the barrier from there is that much higher.", "HSE06": 1.21, "HISS": 1.29, "r²SCAN": 1.11}], "agreement": {"margin": 0.05, "all methods": {"on_each_member's_sign": {"agree": 3, "disagree": 0}, "on_each_pair's_order": {"agree": 2, "disagree": 0, "too_close_to_tell": 1}}, "HISS against HSE06": {"on_each_member's_sign": {"agree": 3, "disagree": 0}, "on_each_pair's_order": {"agree": 2, "disagree": 0, "too_close_to_tell": 1}, "mean_difference": 0.0233, "mean_absolute_difference_as_percent_of_the_mean_size": 11.7, "mean_absolute_difference_in_changes_between_members_as_percent_of_their_mean_size": 9.8}, "r²SCAN against HSE06": {"on_each_member's_sign": {"agree": 3, "disagree": 0}, "on_each_pair's_order": {"agree": 2, "disagree": 0, "too_close_to_tell": 1}, "mean_difference": -0.01, "mean_absolute_difference_as_percent_of_the_mean_size": 17.8, "mean_absolute_difference_in_changes_between_members_as_percent_of_their_mean_size": 16.1}}}]}